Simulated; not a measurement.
{"formula": "MoCo2Ni", "space_group": "I4/mmm", "property": "magnetic moments under pressure", "method": {"name": "r²SCAN, from cells of slightly less and more volume with the shape and atoms relaxed, at 0 K", "program": "dft", "known_error": "In our tests of r²SCAN on three strongly magnetic metals, the net moment's fall with pressure was within 12% of the measured one in two of them, but three times too small in YFe₂, and in 29 crystals whose d ln m/d ln V was 1 or more, another meta-GGA found no magnetic order in half, and typically differed by a factor of two in the rest."}, "notes": ["The remaining notes are on the crystal's structure and ground state.", "r²SCAN puts the magnetic metals Cr, Fe and Co too low in energy beside many of their compounds, so one that has been made can seem unstable, most of all where that element is among its competing phases.", "r²SCAN can give a metal moments that are too large, or that the real one lacks, and can choose the wrong order."], "caution": "The crystal's structure or ground state is in some doubt; see the notes after the results.", "structure": {"cell": {"a": 4.137, "c": 5.618}, "sites": [["Mo", "2a", 0, 0, 0], ["Co", "4d", 0, 0.5, 0.25], ["Ni", "2b", 0, 0, 0.5]], "relaxed_in": "r²SCAN", "starting_structure": "a calculated one from the Alexandria database"}, "values": {"log_moment_slope_with_log_volume": 1.11, "hydrostatic_bulk_modulus_GPa": 220}, "ground_state": {"method": "r²SCAN", "program": "dft", "energy_above_hull_meV_per_atom": 119, "magnetic_order": "antiferromagnetic"}, "notes_on_the_results": {"notes": ["With 2% less and more volume (steps of 0.02 in ln V), and the shape and atoms relaxed, in the same magnetic order, the pressure changes by +4.59 and −4.20 GPa, which is a bulk modulus of 220 GPa. Each 1% of volume changes a by 0.30% and c by 0.41%.", "The integral of the spin density's size, which is 1.00 μB per atom, changes by −2.28% when squeezed and by +2.15% when stretched, so d ln m/d ln V is 1.11.", "The remaining notes are on the crystal's structure and ground state.", "The crystal's relaxation moved far from the starting structure.", "The starting and relaxed structures are both distorted forms of one more symmetric crystal, but about different axes of it. The given structure, and any values by direction, are those of one domain of that distortion. A mixture of domains, or warmth, could average the distortion out."]}, "run_times": {"this_property": ["r²SCAN relaxation in a fixed cell, 6 runs (8 atoms, 864 k-points, spin-polarised, 1 step): 11 to 23 s each on 16 vCPUs, summing to 94 s."]}}